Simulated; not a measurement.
{"formula": "RbScSiO4", "space_group": "P2_1/m", "property": "spin–orbit splittings at the band edges", "method": {"name": "r²SCAN with spin–orbit coupling", "program": "dft", "known_error": "In our tests on 11 semiconductors with no atom heavier than tellurium, r²SCAN's split-off energies were typically 5% under the measured ones (in Carrier and Wei, arXiv:cond-mat/0403409), while its gaps are usually too narrow, and its spin splittings have had only one test against measurement (Sakano et al., arXiv:1205.3005)."}, "notes": ["The bands, and so the gap, were made self-consistent with spin–orbit coupling, with no atom moved.", "The crystal has an inversion, which with time reversal keeps every level twofold, so no band's spins are split.", "Coordinates of k are in the reciprocal axes of the conventional cell.", "The remaining notes are on the crystal's structure and ground state.", "The gap in r²SCAN is typically 20 to 30% too narrow, by our tests."], "values": {"r²SCAN_gap_without_the_coupling_eV": 5.03, "r²SCAN_gap_with_the_coupling_eV": 5.03, "valence_top_at": "near k = (0.29, 0, −0.21)", "conduction_bottom_at": "Γ", "valence_spin_splitting_meV": 0, "valence_spin_splitting_coefficient_α_eV_Å": 0, "conduction_spin_splitting_meV": 0, "conduction_spin_splitting_coefficient_α_eV_Å": 0}, "structure": {"cell": {"a": 5.273, "b": 5.561, "c": 7.541, "beta": 109.46}, "sites": [["Rb", "2e", 0.1932, 0.25, 0.4375], ["Sc", "2e", 0.2965, 0.25, 0.968], ["Si", "2e", 0.7499, 0.25, 0.8518], ["O", "2e", 0.9336, 0.25, 0.7179], ["O", "2e", 0.9702, 0.25, 0.0613], ["O", "4f", 0.4614, 0.5253, 0.1666]], "relaxed_in": "r²SCAN", "starting_structure": "a calculated one from the Alexandria database"}, "ground_state": {"method": "r²SCAN", "program": "dft", "energy_above_hull_meV_per_atom": 69, "magnetic_order": "none"}, "notes_on_the_results": {"notes": ["Without the coupling, neither edge is a threefold level that lies clear of the other bands, so no split-off energy is given."]}, "run_times": {"this_property": ["r²SCAN+SOC single point with band energies (14 atoms, 54 k-points, with a search for the band edges over many further k-points): 14 s on 16 vCPUs (Intel Xeon)."]}}